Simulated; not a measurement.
{"material": "amorphous Ga₀.₆Zr₀.₄O₁.₇ on Si₃Ge", "family": "amorphous insulators on silicon, germanium and other cubic channels", "design": {"channel": "Si3Ge", "host": "Ga", "guest": "Zr", "share": 0.4, "nitrogen": 0}, "what": "one cell of amorphous Ga₀.₆Zr₀.₄O₁.₇", "formula": "Ga24Zr16O68", "method": "Quenched from the melt with the learned potential PET-MAD, which also gave the vibrations, and relaxed with its cell in r²SCAN (our DFT code). The gap with vibrations is from one snapshot, so its difference from the gap at rest is noisy. A gap is at Γ. It passes over one filled level for every 20 anions, and up to as many empty ones that are spread over fewer than ten atoms. The optical permittivity is from r²SCAN in VASP.", "check_against_measurements": {"summary": "This method failed its check, against internal photoemission from one group on 12 channels and photoemission from seven groups on silicon. Between channels, a change in the insulator's conduction edge over the channel's valence edge was 0.68 eV off (root mean square), where 0.5 was allowed and predicting no change gives 0.70. A change of insulator was 0.69 eV off for electrons, against 0.64, and 0.87 for holes, against 0.92. Without silica, both were about twice as far off as predicting no change. Against internal photoemission, the conduction edges of insulators other than silica lay 0.5 eV too low on silicon, on average, and 0.5 eV too high on germanium. Barriers for holes were 0.7 eV too high on average, and Al₂O₃'s and HfO₂'s on silicon 0.9 to 2.3 eV too high. Nine of the alloy channels weren't compared, SiGe among them. The channel's gap, which the barrier for electrons subtracts, is unchecked, as are the density, the permittivity and the bonds.", "properties": {}}, "caveats": ["By our own rule, a cell is partly crystallised if its cations' strongest Bragg peak is over half a perfect crystal's. Glassy ones have 0.15 to 0.4 of it, and some lie between.", "The hybrid's gaps of these glasses can miss those of real films by about 2 eV either way. Silica's is 9.9 eV against a measured 8.9 (Afanas'ev and Stesmans, 2000)."], "quench_ps": 13.8, "partly_crystallised": false, "density_g_cm3": 4.818, "optical_permittivity_zz": 3.676, "gap_ev": {"r2scan": 3.516, "hse06": 4.628, "dielectric_dependent_pbe0": 5.587, "dielectric_dependent_pbe0_with_vibrations": 5.335}, "cations": {"Ga": {"anions_around": 4.458, "median_bond_angstrom": 1.888}, "Zr": {"anions_around": 6.125, "median_bond_angstrom": 2.127}}, "largest_force_left_ev_angstrom": 0.05, "structure_from_learned_potential": {"lattice_angstrom": [[11.353, 0.0, 0.0], [0.0, 11.353, 0.0], [0.0, 0.0, 11.353]], "sites_fractional": [["Ga", 0.4658, 0.3627, 0.1774], ["O", 0.41, 0.5021, 0.2587], ["O", 0.8177, 0.3679, 0.0193], ["Ga", 0.3662, 0.7314, 0.9051], ["Zr", 0.8628, 0.1276, 0.5301], ["O", 0.467, 0.0693, 0.2316], ["O", 0.0332, 0.7312, 0.1589], ["Zr", 0.2287, 0.4346, 0.2899], ["O", 0.371, 0.4251, 0.7756], ["O", 0.6333, 0.5251, 0.9236], ["O", 0.1272, 0.4944, 0.7048], ["O", 0.8456, 0.5175, 0.4868], ["O", 0.4142, 0.6811, 0.4071], ["O", 0.5692, 0.2855, 0.2827], ["Zr", 0.9413, 0.8271, 0.5875], ["Ga", 0.9326, 0.6464, 0.0637], ["Zr", 0.6029, 0.6193, 0.0696], ["O", 0.8807, 0.2245, 0.6968], ["Ga", 0.6849, 0.3995, 0.2782], ["Ga", 0.346, 0.3439, 0.9224], ["O", 0.8569, 0.9262, 0.0319], ["Ga", 0.3251, 0.1303, 0.2112], ["Ga", 0.0591, 0.6909, 0.3205], ["Zr", 0.5409, 0.4969, 0.7567], ["O", 0.661, 0.7747, 0.9725], ["O", 0.0215, 0.994, 0.5669], ["O", 0.4243, 0.6631, 0.0504], ["Zr", 0.0628, 0.1427, 0.2452], ["O", 0.5633, 0.8836, 0.6943], ["O", 0.6173, 0.5113, 0.3745], ["O", 0.22, 0.0862, 0.3323], ["O", 0.8375, 0.3719, 0.2765], ["Ga", 0.8264, 0.0917, 0.0467], ["Ga", 0.6249, 0.8212, 0.3444], ["O", 0.5226, 0.507, 0.5761], ["Zr", 0.1751, 0.95, 0.6433], ["O", 0.618, 0.4526, 0.1361], ["O", 0.1264, 0.7774, 0.5702], ["O", 0.9698, 0.652, 0.6597], ["Zr", 0.6577, 0.3367, 0.9619], ["Ga", 0.2714, 0.4492, 0.632], ["O", 0.5533, 0.7403, 0.2222], ["Ga", 0.2225, 0.923, 0.3427], ["Ga", 0.9005, 0.9226, 0.3372], ["Zr", 0.8462, 0.6355, 0.7757], ["Zr", 0.9512, 0.4105, 0.3957], ["O", 0.3509, 0.0561, 0.6665], ["Ga", 0.4118, 0.9299, 0.7418], ["O", 0.7255, 0.177, 0.4432], ["O", 0.2225, 0.5899, 0.1804], ["Zr", 0.6904, 0.5828, 0.5202], ["Ga", 0.7572, 0.8263, 0.1014], ["Ga", 0.4526, 0.5184, 0.4253], ["O", 0.4876, 0.6684, 0.8109], ["Ga", 0.5836, 0.8029, 0.8352], ["O", 0.479, 0.3199, 0.018], ["O", 0.2869, 0.1982, 0.8924], ["O", 0.6099, 0.3409, 0.7964], ["O", 0.2087, 0.7457, 0.351], ["O", 0.7471, 0.0462, 0.6602], ["O", 0.2804, 0.861, 0.1822], ["O", 0.8, 0.7982, 0.7011], ["O", 0.0439, 0.8485, 0.7537], ["O", 0.95, 0.7754, 0.4031], ["O", 0.3264, 0.2929, 0.23], ["O", 0.2881, 0.6214, 0.6194], ["O", 0.2508, 0.4133, 0.0262], ["O", 0.0761, 0.5344, 0.3561], ["O", 0.1972, 0.1167, 0.1067], ["O", 0.1434, 0.0753, 0.7703], ["Zr", 0.1081, 0.1212, 0.9462], ["O", 0.0482, 0.2843, 0.8769], ["O", 0.8229, 0.9385, 0.4893], ["Zr", 0.1452, 0.6771, 0.7223], ["Zr", 0.6222, 0.1099, 0.306], ["O", 0.1039, 0.9292, 0.9806], ["O", 0.7591, 0.8758, 0.2568], ["O", 0.7294, 0.1592, 0.9281], ["O", 0.2818, 0.8266, 0.7368], ["O", 0.9768, 0.1479, 0.0845], ["O", 0.0912, 0.3144, 0.2906], ["O", 0.6718, 0.7528, 0.4855], ["O", 0.3043, 0.4419, 0.4598], ["O", 0.9814, 0.2923, 0.5218], ["O", 0.0622, 0.939, 0.2583], ["O", 0.2157, 0.6662, 0.907], ["Ga", 0.8067, 0.1176, 0.792], ["Ga", 0.9653, 0.8897, 0.8965], ["O", 0.6986, 0.5758, 0.6992], ["O", 0.9144, 0.4636, 0.798], ["O", 0.202, 0.2932, 0.6494], ["O", 0.9248, 0.7221, 0.9183], ["Ga", 0.27, 0.1769, 0.7347], ["O", 0.0237, 0.5174, 0.0303], ["Ga", 0.1862, 0.5547, 0.0239], ["Ga", 0.9514, 0.3957, 0.9461], ["Zr", 0.0208, 0.3401, 0.6996], ["Ga", 0.2868, 0.7371, 0.5019], ["O", 0.5929, 0.96, 0.4257], ["O", 0.7839, 0.6614, 0.1248], ["O", 0.9341, 0.0503, 0.8703], ["O", 0.2908, 0.9048, 0.4915], ["Ga", 0.125, 0.8674, 0.1241], ["O", 0.9323, 0.0887, 0.3527], ["O", 0.4432, 0.88, 0.896], ["Zr", 0.3641, 0.7003, 0.227], ["Ga", 0.6751, 0.9186, 0.5726], ["O", 0.726, 0.1058, 0.1712]]}, "structure_after_r2scan": {"lattice_angstrom": [[11.454, 0.132, 0.003], [0.132, 11.331, 0.028], [0.003, 0.028, 11.211]], "sites_fractional": [["Ga", 0.4664, 0.3596, 0.1772], ["O", 0.4114, 0.5001, 0.2582], ["O", 0.8181, 0.3683, 0.017], ["Ga", 0.3607, 0.7362, 0.9028], ["Zr", 0.8608, 0.1301, 0.5284], ["O", 0.4703, 0.0698, 0.229], ["O", 0.0338, 0.7313, 0.1575], ["Zr", 0.2308, 0.4326, 0.291], ["O", 0.3734, 0.4216, 0.7735], ["O", 0.6295, 0.5271, 0.9252], ["O", 0.1249, 0.4946, 0.7065], ["O", 0.8483, 0.5119, 0.4935], ["O", 0.4145, 0.6781, 0.4082], ["O", 0.5668, 0.2844, 0.2879], ["Zr", 0.9441, 0.8299, 0.5848], ["Ga", 0.933, 0.6473, 0.0641], ["Zr", 0.6046, 0.6173, 0.0744], ["O", 0.8794, 0.2279, 0.6963], ["Ga", 0.6852, 0.3913, 0.281], ["Ga", 0.3471, 0.3397, 0.9212], ["O", 0.857, 0.9255, 0.0341], ["Ga", 0.3263, 0.1279, 0.2109], ["Ga", 0.0619, 0.69, 0.3204], ["Zr", 0.5401, 0.4993, 0.757], ["O", 0.6618, 0.7727, 0.9721], ["O", 0.0237, 0.9942, 0.5629], ["O", 0.4259, 0.6652, 0.0502], ["Zr", 0.0646, 0.1431, 0.2467], ["O", 0.5629, 0.8857, 0.6969], ["O", 0.6201, 0.5099, 0.3728], ["O", 0.2219, 0.084, 0.333], ["O", 0.8381, 0.3736, 0.2739], ["Ga", 0.8288, 0.0931, 0.0482], ["Ga", 0.6249, 0.8228, 0.3454], ["O", 0.5267, 0.5056, 0.5756], ["Zr", 0.1743, 0.9489, 0.6438], ["O", 0.6189, 0.447, 0.1362], ["O", 0.1281, 0.7762, 0.5716], ["O", 0.9692, 0.6558, 0.6598], ["Zr", 0.6589, 0.3365, 0.9624], ["Ga", 0.27, 0.4479, 0.634], ["O", 0.5534, 0.7415, 0.2238], ["Ga", 0.2213, 0.9209, 0.3434], ["Ga", 0.8989, 0.9247, 0.334], ["Zr", 0.8438, 0.6393, 0.7734], ["Zr", 0.9524, 0.41, 0.3919], ["O", 0.3452, 0.0545, 0.6622], ["Ga", 0.4105, 0.9308, 0.7407], ["O", 0.7258, 0.1843, 0.4409], ["O", 0.2245, 0.5887, 0.1803], ["Zr", 0.6925, 0.5804, 0.5188], ["Ga", 0.7553, 0.826, 0.0993], ["Ga", 0.4556, 0.5149, 0.4252], ["O", 0.4822, 0.671, 0.8094], ["Ga", 0.5774, 0.8019, 0.8388], ["O", 0.4801, 0.3175, 0.0163], ["O", 0.2863, 0.1957, 0.891], ["O", 0.6156, 0.3436, 0.7941], ["O", 0.2089, 0.7428, 0.3517], ["O", 0.7486, 0.0486, 0.6603], ["O", 0.28, 0.86, 0.1817], ["O", 0.7971, 0.8037, 0.6921], ["O", 0.0425, 0.85, 0.7541], ["O", 0.9515, 0.776, 0.4011], ["O", 0.3282, 0.2908, 0.2305], ["O", 0.2869, 0.6193, 0.6245], ["O", 0.2495, 0.4104, 0.0238], ["O", 0.0755, 0.5333, 0.3555], ["O", 0.1977, 0.1167, 0.1067], ["O", 0.1401, 0.0778, 0.768], ["Zr", 0.1081, 0.1215, 0.9464], ["O", 0.0475, 0.2854, 0.8754], ["O", 0.8244, 0.9416, 0.487], ["Zr", 0.142, 0.6754, 0.7255], ["Zr", 0.6222, 0.1081, 0.308], ["O", 0.1029, 0.9297, 0.98], ["O", 0.7573, 0.8764, 0.2557], ["O", 0.7279, 0.1601, 0.9302], ["O", 0.2817, 0.8267, 0.7437], ["O", 0.9775, 0.1487, 0.0856], ["O", 0.095, 0.3142, 0.291], ["O", 0.6754, 0.7509, 0.4844], ["O", 0.3064, 0.4422, 0.4613], ["O", 0.982, 0.2897, 0.5188], ["O", 0.0639, 0.939, 0.259], ["O", 0.2134, 0.6669, 0.9087], ["Ga", 0.8055, 0.122, 0.792], ["Ga", 0.9647, 0.8919, 0.8977], ["O", 0.6951, 0.583, 0.7006], ["O", 0.9119, 0.4678, 0.7969], ["O", 0.1983, 0.2947, 0.6462], ["O", 0.9234, 0.7232, 0.9165], ["Ga", 0.2658, 0.1767, 0.7319], ["O", 0.0241, 0.5169, 0.0307], ["Ga", 0.1851, 0.5529, 0.0243], ["Ga", 0.9509, 0.3975, 0.9458], ["Zr", 0.0176, 0.3418, 0.6967], ["Ga", 0.2871, 0.7327, 0.5038], ["O", 0.5964, 0.9612, 0.4299], ["O", 0.7847, 0.6602, 0.1249], ["O", 0.9328, 0.0539, 0.8728], ["O", 0.2903, 0.9004, 0.4928], ["Ga", 0.1256, 0.8656, 0.1239], ["O", 0.9309, 0.0903, 0.3491], ["O", 0.4402, 0.8832, 0.8987], ["Zr", 0.3651, 0.6988, 0.2264], ["Ga", 0.6824, 0.913, 0.5803], ["O", 0.7285, 0.111, 0.1735]]}, "run_times": ["r²SCAN and HSE06 on the channel's crystal in our DFT code (8 atoms): 120 s on 16 vCPUs (Intel Xeon).", "melt, quench and vibrations of the glass with PET-MAD, 6 runs (108 atoms): 845 to 2,530 s each on 4 vCPUs (AMD EPYC, Intel Xeon).", "r²SCAN relaxation of the glass in our DFT code, 6 runs (108 atoms): 100 to 278 s each on 16 vCPUs (AMD EPYC, Intel Xeon).", "levels of the glass in our DFT code, once with HSE06 and twice with dielectric-dependent PBE0, 6 runs (108 atoms): 224 to 487 s each on 16 vCPUs (AMD EPYC, Intel Xeon).", "melt and quench of the insulator on the channel with PET-MAD, 10 runs (231 atoms): 734 to 1,105 s each on 16 vCPUs (AMD EPYC, Intel Xeon).", "r²SCAN relaxation of the stack in our DFT code, 10 runs (231 atoms): 172 to 431 s each on 16 vCPUs (Intel Xeon)."]}